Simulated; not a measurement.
{"film": "amorphous In–Ga–Zn oxide (In:Ga:Zn = 2:2:1)", "defect": "one added H", "method": "Plane-wave PAW DFT in VASP 6.6.1, with the potentials In_d, Ga_d_GW, Zn, O and H, at 450 eV, in a periodic amorphous cell of about 72 metal atoms, made self-consistent at the one k-point (¼, ¼, ¼). Each run begins with a rough one in PBEsol, which in a charged cell gives a BRMIX warning, as it starts from neutral atoms. Every run is a single point at a structure that r²SCAN relaxed in our DFT code, in a cell that a learned potential had quenched. A defect's structure is a minimum from a search about one site. It needn't be the lowest there, nor its charge the stable one. The cell has one defect for about 100 O, and a uniform background cancels any charge. Its O are matched to the perfect film's by the least movement, which also names any vacant site, and a distance from the defect is from the nearest of that site and its H. r²SCAN and LAK are meta-GGAs, and HSE06 is a screened hybrid. A shift is a core electron's binding energy, as XPS sees it, less its element's mean in the perfect cell. An initial-state shift has no hole, and is that of the depth of r²SCAN's 1s level, for the metals too. A shift with the hole comes from the cost in total energy of taking an electron from one atom's O 1s, In 3d, Ga 2p or Zn 2p shell and out of the cell, while the valence electrons relax, without spin, and the atoms and the other core electrons are held. That cost less the 1s level's depth is set against its mean over eight O, or two atoms of that metal, drawn at random from the perfect cell, and the difference is added to the initial-state shift. A defect's cell is aligned with the perfect one on the levels of the half of the atoms that lie furthest from the defect. The atoms described are any hydroxyl's O, the nearest metal to any H on metal and, where electrons are trapped, the nearby metal or pair of metals whose spheres gain most s electrons in r²SCAN. Beside an H, those must also match the metals that hold the electrons in our DFT code. If that leaves no O or no metal, the most changed one is added, which is that within 4 Å whose 1s level the defect moves most, up or down. In, Ga and Zn count as bonded to O within 2.65, 2.35 and 2.5 Å, and to H within 2.45, 2.2 and 2.25, and H to O within 1.3.", "film's_making": "The film is modelled by 8 cubic, periodic and stoichiometric cells of 168 atoms, with no surface and no hydrogen of their own. A learned potential cooled each from a melt, at 10 K/ps from 1,900 to 700 K, at no pressure. r²SCAN relaxed the cells to zero pressure, though a cube keeps a shear stress of about 1 GPa, and aged them: it put a vacancy (neutral, and +2) or a proton at each O, or a hydride beside each metal atom, relaxed, undid that and relaxed again, and kept any form that was over 0.04 eV lower with no O–O or metal–metal bond. A wider search can still find lower ones. A sputtered or ALD film isn't made so, and its structure may differ.", "known_errors": "An initial-state shift can have the wrong sign beside a defect: in our first 450 or so defects, r²SCAN's hole added 0.4 to 1.0 eV at a hydroxyl, and took 0.3 to 1.0 eV from a metal with trapped electrons, 0.2 ± 0.1 from a hydride's metal and 0.1 ± 0.2 from an O beside a vacancy. Beside a charged defect that was alone, with no free carriers, the shifts would be roughly 0.2 eV higher for each positive charge and lower for each negative one, which can be 100% of them, and that isn't added. The few drawn atoms leave the zero of the shifts with a hole unsure by about 0.04 eV, or 8% of a shift of 0.5 eV. In five defects' cells, a cutoff of 600 eV or four k-points moved r²SCAN's shifts by at most 0.01 eV, or 2% of their mean size. Between gases, such shifts were within about 5% of those of PySCF with all electrons, though each metal had only two or three gases. No larger cell was tried, and no second code has repeated a film.", "lab_check": "Against hydroxyls' measured O 1s shifts in eight crystalline hydroxides and oxyhydroxides, r²SCAN's were 14% (0.16 eV) off on average, mostly too small, which passes our bar of 25%. LAK's and HSE06's were 12% off. In amorphous InGaZnO₄, ZnGa₂O₄ and ZnAl₂O₄, seven separations of O 1s from a metal's line, less the same in that metal's own oxide, were 92% (0.23 eV) off in r²SCAN, which misses that bar, though the sources themselves scatter by 0.1 to 0.3 eV. The shifts of metal–metal bonds in GaSe and InSe had the right sign and were 33% too small, but are too few for a test. No shift at a vacancy or a hydride was checked.", "series": "XPS shifts: added H atoms in amorphous In–Ga–Zn oxide (In:Ga:Zn = 2:2:1)", "cell": {"name": "cell 3, site 164", "atoms_with_no_defect": "In28 Ga28 Zn14 O98", "side_Å": 12.84, "film's_density_g/cm³": 5.88}, "charge": "−1", "hydrogen_is": "a hydroxyl", "atoms_within_4_Å_of_the_defect_or_described_below,_by_their_numbers_in_this_cell,_xyz_in_Å": "H 168: 0.00 0.00 0.00; O 167: 0.31 -0.86 -0.31; O 157: -0.41 2.07 -0.20; Zn 69: -1.87 1.06 -1.03; Zn 63: 2.26 -1.12 0.37; O 110: 2.28 0.79 0.86; In 18: 0.89 2.07 1.61; In 17: -0.59 -2.79 0.30; O 93: -1.48 -0.36 -2.45; In 19: 0.47 -1.18 -2.61; O 148: -0.12 0.81 3.02; O 164: -3.19 0.45 0.22; O 112: 2.30 -1.77 -1.69; Ga 52: 0.65 3.23 -1.17; O 78: 1.94 2.15 -1.96; O 96: -0.09 -3.20 -1.79; O 87: -2.78 -2.43 -0.53; O 100: 1.46 -3.52 0.46; Ga 35: -2.73 -1.65 -2.22; In 12: -1.26 -2.33 2.97; In 0: 3.44 2.01 -0.33", "about_this_form": ["Its H is bonded as at charge +1, and metals nearby trap the two further electrons. Except in Ga-rich films with no In, such forms nearly always lie over their site's form at +1 in HSE06, even with the Fermi level at the conduction edge.", "The film doesn't go back once this defect is undone, so its changes include a lasting rearrangement."], "atoms": [{"line": "O 1s of atom 167", "is": "a hydroxyl's O", "neighbours_(and_how_many_O_each_metal_has)": "Zn at 2.07 Å (4 O), In at 2.22 Å (5 O), In at 2.32 Å (6 O); H at 0.969 Å", "from_the_defect_Å": 0.97, "in_the_perfect_film": "In at 2.06 Å (5 O), Zn at 2.11 Å (4 O), In at 2.13 Å (5 O)", "moved_from_there_Å": 1.98, "initial-state_shift_in_r²SCAN_eV": 0.42, "of_which_the_change_from_the_perfect_film_eV": 0.52, "shift_with_the_hole_eV": {"r²SCAN": 0.97, "LAK": 1.07, "HSE06": 0.96}}, {"line": "In 3d of atom 12", "is": "a metal with a share of the trapped electrons", "neighbours": "O at 2.16, 2.17, 2.26 and 2.27 Å; nearest metal In at 2.79 Å", "from_the_defect_Å": 3.98, "in_the_perfect_film": "O at 2.06, 2.12, 2.13, 2.13 and 2.26 Å; nearest metal In at 3.09 Å", "moved_from_there_Å": 0.16, "s_electrons_gained_in_r²SCAN": 0.16, "initial-state_shift_in_r²SCAN_eV": 0.12, "of_which_the_change_from_the_perfect_film_eV": -0.2, "shift_with_the_hole_eV": {"r²SCAN": -0.42, "LAK": -0.46, "HSE06": -0.43}}, {"line": "In 3d of atom 17", "is": "a metal with a share of the trapped electrons", "neighbours": "O at 2.18, 2.19, 2.22, 2.23 and 2.37 Å; nearest metal In at 2.79 Å", "from_the_defect_Å": 2.87, "in_the_perfect_film": "O at 2.06, 2.11, 2.12, 2.15 and 2.40 Å; nearest metal In at 3.09 Å", "moved_from_there_Å": 0.32, "s_electrons_gained_in_r²SCAN": 0.05, "initial-state_shift_in_r²SCAN_eV": 0.02, "of_which_the_change_from_the_perfect_film_eV": -0.1, "shift_with_the_hole_eV": {"r²SCAN": -0.45, "LAK": -0.5, "HSE06": -0.5}}], "other_atoms_within_4_Å": {"columns": "the atom (and its neighbours), its distance from the defect in Å, its initial-state shift in r²SCAN, and the change in that from the perfect film, in eV", "rows": ["O 157 (InGaZn) 2.11 -0.21 -0.09", "Zn 69 (4 O) 2.39 -0.03 0.07", "Zn 63 (4 O) 2.55 -0.16 -0.06", "O 110 (In2Zn) 2.57 -0.52 -0.17", "In 18 (6 O, was 4 O) 2.77 0.00 -0.02", "O 93 (InGaZn) 2.88 0.27 -0.36", "In 19 (6 O, was 5 O) 2.90 0.44 -0.10", "O 148 (In2Ga) 3.13 0.10 -0.19", "O 164 (InZn2) 3.23 -0.71 -0.09", "O 112 (In3Zn, was In3) 3.36 0.07 0.07", "Ga 52 (4 O) 3.50 -0.12 0.07", "O 78 (InGa2) 3.50 0.20 0.04", "O 96 (In3Ga) 3.67 -0.07 -0.27", "O 87 (In3Ga) 3.73 0.23 0.00", "O 100 (In2Zn) 3.84 -0.70 -0.03", "Ga 35 (4 O) 3.89 0.14 -0.17", "In 0 (6 O) 4.00 -0.38 0.01"]}, "initial-state_shifts_in_r²SCAN_of_the_cell's_97_O_other_than_a_hydroxyl's": {"mean_change_from_the_perfect_film_of_the_10_within_4_Å_eV": -0.11, "greatest_eV": {"here": 0.84, "at_the_same_sites_in_the_perfect_film": 0.97}, "number_over_+0.8_eV": {"here": 1, "at_the_same_sites_in_the_perfect_film": 1}}, "rough_addition_to_the_shifts_beside_the_defect_if_it_were_alone,_with_no_background_or_free_carriers,_as_a_point_charge_in_the_film's_calculated_static_permittivity_eV": -0.21, "mean_seconds_for_one_hole_on_16_vCPUs,_with_the_last_two_starting_from_r²SCAN's_orbitals": {"the start in PBEsol": 273, "r²SCAN": 519, "LAK": 558, "HSE06": 3524}, "run_times": ["r²SCAN ground state, with core levels and field gradients, in VASP, 2 runs (168 to 169 atoms): 545 to 775 s each on 16 vCPUs (AMD EPYC, Intel Xeon).", "single points with a core hole in r²SCAN, then LAK, then HSE06, in VASP, 3 runs (169 atoms): 3,999 to 5,510 s each on 16 vCPUs (AMD EPYC, Intel Xeon).", "LAK ground state, with core levels and field gradients, in VASP (169 atoms): 864 s on 16 vCPUs (AMD EPYC).", "HSE06 ground state, with core levels and field gradients, in VASP (169 atoms): 3,702 s on 16 vCPUs (AMD EPYC)."]}